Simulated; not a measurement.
{"formula": "Y5Cu4Ag", "space_group": "P4/mmm", "property": "relaxed structure and formation energy", "method": {"name": "r²SCAN", "program": "dft", "known_error": "On alloys and other crystals with few anions or none in our tests, it missed measured formation enthalpies by 0.05 eV per atom and volumes by 1.5% on average. Its competing phases and elements may have used any of our builds. Put on one zero, their energies agreed within 0.13 meV per atom in nine of ten, but about one magnetic run in fifty ended in another state."}, "notes": ["A learned potential took the relaxation's first steps, and DFT finished it. No distortion of lower symmetry was looked for, except any that an order of spins or orbitals brings, so the crystal may be unstable against one.", "The hull is built from a list of measured and predicted phases of these elements, in the same method. Most of those were relaxed by a learned potential and then loosely by DFT, which in a few left the potential's cell as it was.", "In our tests the cohesive energies of 22 transition metals missed by 0.4 eV per atom on average, and a compound carries its elements' errors in proportion.", "The states at the Fermi level are averaged over about 0.1 eV.", "A label such as Y1 counts that element's sites, in the structure's order.", "The formation energy is relative to hcp Y (ferromagnetic in r²SCAN, unlike the real metal; the moments lower that metal by about 40 meV per Y atom), fcc Cu and fcc Ag.", "Our list of phases has no other structure of this formula, so none was compared."], "values": {"formation_energy_eV_per_atom": -0.24, "energy_above_hull_meV_per_atom": 19, "cohesive_energy_eV_per_atom": 4.14, "band_gap_eV": 0.0, "states_at_fermi_level_per_eV_per_atom": 0.54, "unenhanced_sommerfeld_coefficient_mJ_per_K2_per_mol_of_atoms": 1.28, "density_g_per_cm3": 6.26, "volume_Å3_per_atom": 21.38, "magnetic_order": "none", "dimensions_of_bonding": 3, "is_polar": false, "nearest_neighbours_Å": {"Y–Cu": 2.99, "Y–Ag": 3.12}, "neighbours": {"Y1": "8 Cu at 3.01 Å and 6 Y (2 at 3.44 and 4 at 3.49 Å)", "Y2": "8 Cu at 3.01 Å and 6 Y (1 at 3.42, 1 at 3.44 and 4 at 3.49 Å)", "Y3": "4 Cu at 2.99 Å, 4 Ag at 3.12 Å and 5 Y (1 at 3.42 and 4 at 3.49 Å)", "Cu1": "8 Y at 3.01 Å and 6 Cu (1 at 3.43, 1 at 3.45 and 4 at 3.49 Å)", "Cu2": "8 Y (4 at 2.99 and 4 at 3.01 Å), 5 Cu (1 at 3.45 and 4 at 3.49 Å) and 1 Ag at 3.60 Å", "Ag": "8 Y at 3.12 Å, 4 Ag at 3.49 Å and 2 Cu at 3.60 Å"}, "lowest_mixture_of_other_formulas": [{"formula": "YCu", "space_group": "Pnma", "share_of_atoms": 0.8, "formation_energy_eV_per_atom": -0.242, "structure_is_from": "the Materials Project"}, {"formula": "YAg", "space_group": "Pm-3m", "share_of_atoms": 0.2, "formation_energy_eV_per_atom": -0.323, "structure_is_from": "the Materials Project"}], "energy_above_that_mixture_meV_per_atom": 19}, "structure": {"cell": {"a": 3.491, "c": 17.539}, "sites": [["Y", "1a", 0, 0, 0], ["Y", "2g", 0, 0, 0.196], ["Y", "2g", 0, 0, 0.3912], ["Cu", "2h", 0.5, 0.5, 0.0978], ["Cu", "2h", 0.5, 0.5, 0.2946], ["Ag", "1d", 0.5, 0.5, 0.5]], "relaxed_in": "r²SCAN", "before_relaxation": {"source": "a calculated one from the Alexandria database", "space_group": "P4/mmm", "cell": {"a": 3.492, "c": 17.825}, "sites": [["Y", "1a", 0, 0, 0], ["Y", "2g", 0, 0, 0.196], ["Y", "2g", 0, 0, 0.3917], ["Cu", "2h", 0.5, 0.5, 0.0981], ["Cu", "2h", 0.5, 0.5, 0.2946], ["Ag", "1d", 0.5, 0.5, 0.5]]}}, "notes_on_the_results": {"notes": ["The relaxed crystal is itself among the listed phases, one from Alexandria.", "No lower state came from starting with parallel spins."]}, "run_times": {"relaxation_and_ground_state": ["The learned potential PET-MAD, first guess at the structure, which DFT may not use (10 atoms): 18 s on 4 vCPUs (AMD EPYC).", "r²SCAN single point, 5 runs (10 atoms): from 11 s (144 k-points, spin-polarised, light settings) to 24 s (392 k-points) on 4 vCPUs (AMD EPYC), summing to 78 s.", "r²SCAN relaxation, 2 runs (10 atoms, 4 steps): 9 s (392 k-points) and 10 s (256 k-points) on 16 vCPUs (AMD EPYC).", "r²SCAN single point with band energies (10 atoms, 256 k-points, bands at 130 k-points): 11 s on 16 vCPUs (AMD EPYC).", "Together these used 14 vCPU-minutes."]}}